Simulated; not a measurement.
{"formula": "Pd8Bi2S", "space_group": "Immm", "property": "Bader charges", "method": {"name": "r²SCAN, with Bader's analysis of the density", "program": "our DFT code", "known_error": "In our tests on over 100 crystals, our DFT code's and VASP's mean charges of an element differed by 0.01 e in the median, and by about 0.3 e at most, in perchlorates, where our DFT code's match a calculation with all the electrons."}, "notes": ["Sites are numbered by element in the order of the structure's list, and are given only where an element's atoms differ by 0.05 e or more.", "A Bader charge is not an oxidation state: in a salt it's usually smaller, and in an alloy it also counts how the atoms share the space.", "Our own script averages the atoms' charges, and gives any maximum of the density on a bond between two like atoms of a non-metal or metalloid to those atoms.", "Electrons between the atoms, as in an electride, count as an atom's unless the density has a maximum there.", "The values leave out spin–orbit coupling."], "values": {"mean_charges_e": {"Pd": -0.11, "Bi": 0.6, "S": -0.33}, "charges_of_unlike_sites_e": {"Pd1": -0.04, "Pd2": -0.22, "Pd3": -0.09}, "mean_basin_volumes_Å3": {"Pd": 17.0, "Bi": 19.4, "S": 13.7}}, "structure": {"cell": {"a": 4.659, "b": 5.856, "c": 13.787}, "sites": [["Pd", "4g", 0, 0.2345, 0], ["Pd", "4i", 0, 0, 0.1954], ["Pd", "8l", 0, 0.2459, 0.374], ["Bi", "4j", 0.5, 0, 0.3209], ["S", "2b", 0, 0.5, 0.5]], "relaxed_in": "r²SCAN", "starting_structure": "a calculated one from the Alexandria database"}, "ground_state": {"method": "r²SCAN", "program": "our DFT code", "energy_above_hull_meV_per_atom": 65, "magnetic_order": "none"}, "run_times": {"this_property": ["Our DFT code, r²SCAN single point with Bader charges (11 atoms, 480 k-points): 83 s on 4 vCPUs (Intel Xeon)."]}}